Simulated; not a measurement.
{"formula": "LaAgMgFeO6", "space_group": "Pc", "property": "electric field gradients and quadrupole couplings", "method": {"name": "r²SCAN+U (U = 2.5 eV on Fe)", "program": "dft", "known_error": "In our tests on 74 crystals, none a known magnet or with a U, 83 quadrupole couplings lay typically 10% from the measured ones, but small ones can be far off, and in four salts with nearly degenerate d orbitals Fe's Mössbauer splittings were mostly 1.6 to 3 times too large."}, "notes": ["The gradients are for atoms at rest. Vzz is the tensor's principal value of largest size. A coupling is the size of eQVzz/h, for the isotope's tabulated quadrupole moment Q (Stone, IAEA, INDC(NDS)-0833, 2021). A site's number counts its element's sites in the structure's order.", "The gradients are those of the magnetic state, whose order, uneven filling of the orbitals or slight distortion can give a site a gradient or an asymmetry that the structure's symmetry forbids. Where it makes a site's atoms differ, the largest is given. An NQR line leaves out the hyperfine field of that order, which would split it.", "The remaining notes are on the crystal's structure and ground state.", "In our tests on oxides, the gap in r²SCAN with a U missed measured ones by 0.5 eV on average, and was about as often too wide as too narrow.", "r²SCAN+U can choose the wrong magnetic order, or give one to a crystal that really has none."], "caution": "The crystal's structure or ground state is in some doubt; see the notes after the results.", "structure": {"cell": {"a": 5.18, "b": 5.461, "c": 9.86, "beta": 120.49}, "sites": [["Ag", "2a", 0, 0.2448, 0], ["La", "2a", 0.2398, 0.1907, 0.7511], ["Mg", "2a", 0.8108, 0.3163, 0.2603], ["Fe", "2a", 0.5161, 0.2637, 0.5011], ["O", "2a", 0.1446, 0.0615, 0.439], ["O", "2a", 0.1967, 0.476, 0.9176], ["O", "2a", 0.4775, 0.2251, 0.3087], ["O", "2a", 0.6146, 0.3138, 0.7036], ["O", "2a", 0.7799, 0.0481, 0.0858], ["O", "2a", 0.8571, 0.4831, 0.5758]], "relaxed_in": "r²SCAN+U (U = 2.5 eV on Fe)", "starting_structure": "a calculated one from the Materials Project"}, "values": {"sites": {"Ag": {"Vzz_1e21_V_per_m2": -5.0, "asymmetry": 0.3}, "La": {"Vzz_1e21_V_per_m2": 14.7, "asymmetry": 0.18, "Vzz_axis": "at 81° to its shortest bond (to O)", "isotope": "139La", "quadrupole_coupling_size_MHz": 73.4, "highest_NQR_line_MHz": 15.7}, "Mg": {"Vzz_1e21_V_per_m2": -0.78, "asymmetry": 0.57, "isotope": "25Mg", "quadrupole_coupling_size_MHz": 3.77, "highest_NQR_line_MHz": 1.07}, "Fe": {"Vzz_1e21_V_per_m2": -5.09, "asymmetry": 0.19}, "O1": {"Vzz_1e21_V_per_m2": 11.9, "asymmetry": 0.4, "isotope": "17O", "quadrupole_coupling_size_MHz": 7.37, "highest_NQR_line_MHz": 2.15}, "O2": {"Vzz_1e21_V_per_m2": 12.2, "asymmetry": 0.23, "isotope": "17O", "quadrupole_coupling_size_MHz": 7.57, "highest_NQR_line_MHz": 2.25}, "O3": {"Vzz_1e21_V_per_m2": 8.28, "asymmetry": 0.06, "isotope": "17O", "quadrupole_coupling_size_MHz": 5.13, "highest_NQR_line_MHz": 1.54}, "O4": {"Vzz_1e21_V_per_m2": 9.33, "asymmetry": 0.1, "isotope": "17O", "quadrupole_coupling_size_MHz": 5.77, "highest_NQR_line_MHz": 1.73}, "O5": {"Vzz_1e21_V_per_m2": 11.4, "asymmetry": 0.44, "isotope": "17O", "quadrupole_coupling_size_MHz": 7.09, "highest_NQR_line_MHz": 2.05}, "O6": {"Vzz_1e21_V_per_m2": 13.0, "asymmetry": 0.43, "isotope": "17O", "quadrupole_coupling_size_MHz": 8.02, "highest_NQR_line_MHz": 2.33}}}, "ground_state": {"method": "r²SCAN+U", "program": "dft", "energy_above_hull_meV_per_atom": 138, "magnetic_order": "antiferromagnetic"}, "notes_on_the_results": {"notes": ["The remaining notes are on the crystal's structure and ground state.", "The electrons with a U may settle in several states, and this is the lowest that a search found in this cell."]}, "run_times": {"this_property": ["r²SCAN+U single point with electric field gradients (40 atoms, 96 k-points, spin-polarised): 85 s on 16 vCPUs (AMD EPYC)."]}}